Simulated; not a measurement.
{"formula": "CsScV2S7", "space_group": "C2", "property": "spin–orbit splittings at the band edges", "method": {"name": "r²SCAN with spin–orbit coupling", "program": "dft", "known_error": "In our tests on 11 semiconductors with no atom heavier than tellurium, r²SCAN's split-off energies were typically 5% under the measured ones (in Carrier and Wei, arXiv:cond-mat/0403409), while its gaps are usually too narrow, and its spin splittings have had only one test against measurement (Sakano et al., arXiv:1205.3005)."}, "notes": ["The bands, and so the gap, were made self-consistent with spin–orbit coupling, with no atom moved.", "Coordinates of k are in the reciprocal axes of the conventional cell.", "The remaining notes are on the crystal's structure and ground state.", "The gap in r²SCAN+rVV10 is typically 20 to 30% too narrow, by our tests."], "values": {"r²SCAN_gap_without_the_coupling_eV": 1.55, "r²SCAN_gap_with_the_coupling_eV": 1.55, "valence_top_at": "Γ", "conduction_bottom_at": "zone-boundary point k = (1, 0, −0.5)", "valence_spin_splitting_meV": 0, "valence_spin_splitting_coefficient_α_eV_Å": "under 0.05", "conduction_spin_splitting_meV": 0, "conduction_spin_splitting_coefficient_α_eV_Å": 0.06}, "structure": {"cell": {"a": 8.992, "b": 9.688, "c": 6.654, "beta": 99.18}, "sites": [["Cs", "2a", 0, 0, 0], ["Sc", "2b", 0, 0.6105, 0.5], ["V", "4c", 0.1885, 0.2497, 0.5829], ["S", "2b", 0, 0.0995, 0.5], ["S", "4c", 0.1246, 0.4241, 0.7452], ["S", "4c", 0.1563, 0.6383, 0.2081], ["S", "4c", 0.201, 0.7841, 0.6716]], "relaxed_in": "r²SCAN+rVV10", "starting_structure": "a calculated one from the Open Quantum Materials Database"}, "ground_state": {"method": "r²SCAN+rVV10", "program": "dft", "energy_above_hull_meV_per_atom": 67, "magnetic_order": "none"}, "notes_on_the_results": {"notes": ["Without the coupling, neither edge is a threefold level that lies clear of the other bands, so no split-off energy is given.", "Spins at the valence edge: the band's two branches lie within 1 meV of each other. Near Γ they have no splitting that is linear in k, or one with a coefficient under 0.05 eV Å. The fit gives about 0.018, which is too small to be resolved here.", "Spins at the conduction edge: the band's two branches lie within 1 meV of each other. Near the zone-boundary point k = (1, 0, −0.5) they part by 2αk, with a linear coefficient α of 0.06 eV Å roughly along [3 0 −1], under 0.05 roughly along [1 0 3], and next to nothing at right angles to both. The spins mix Rashba's pattern with a radial one. Their component along any one axis makes up at most 83% of their squared length, with each direction of k weighted by its splitting squared. Rashba's pattern makes up 63% of the spins' squared length, with the same weights."]}, "run_times": {"this_property": ["r²SCAN single point, 2 runs (11 atoms): 14 s (36 k-points) and 28 s (147 k-points) on 4 vCPUs (Intel Xeon).", "r²SCAN single point with band energies (11 atoms, 36 k-points, bands at 87 k-points): 12 s on 16 vCPUs (Intel Xeon).", "r²SCAN single point with band energies (11 atoms, 36 k-points, bands at 20 k-points): 25 s on 4 vCPUs (Intel Xeon).", "r²SCAN+SOC single point with band energies (11 atoms, 36 k-points, with a search for the band edges over many further k-points): 22 s on 16 vCPUs (AMD EPYC).", "Together these used 14 vCPU-minutes."]}}